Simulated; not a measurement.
{"formula": "RbTlPuF6", "space_group": "P-31c", "property": "relaxed structure and formation energy", "method": {"name": "r²SCAN", "program": "dft", "known_error": "On compounds of Pa to Cm in our tests, with or without rVV10, it missed over 50 measured formation enthalpies by 0.07 to 0.08 eV per atom and 147 volumes by 2.2% on average."}, "notes": ["The values with spin–orbit coupling rest on a further run, with no atom moved and the spins started along c. All the others leave it out. With Pa to Cm we haven't tested the coupling's effect on the formation energy against measurement, and it can differ much between functionals and between programs.", "The hull is built from a list of measured and predicted phases of these elements, in the same method. Most of those were relaxed by a learned potential and then loosely by DFT, which in a few left the potential's cell as it was.", "In our tests the cohesive energies of Th to Cm missed by up to 1 eV per atom.", "Without spin–orbit coupling, which lowers free atoms of Tl, Pb, Bi and Po, the cohesive energy is too high.", "The density takes Pu's mass number as 244.", "The formation energy is relative to bcc Rb, hcp Tl, distorted δ-Pu (not its usual form, antiferromagnetic in r²SCAN, unlike the real metal) and F₂ molecules.", "Our list of phases has no other structure of this formula, so none was compared.", "A partly filled 5f shell has several states in r²SCAN, and a calculation can end in one that is up to 0.1 eV per atom above the lowest, with another gap and another ranking of the magnetic orders.", "The moments on plutonium are the spins alone, without the orbital moment, which opposes the spin and is usually as large or larger. The real moments on plutonium, and their order, may be quite different, or they may vanish.", "Plutonium has no stable isotope, so this crystal is radioactive.", "With spin–orbit coupling a gap in r²SCAN is usually too narrow, so it needn't be nearer the real one than the gap without.", "r²SCAN can choose the wrong magnetic order, or give one to a crystal that really has none."], "caution": "Some of these results are doubtful; see the notes after them.", "values": {"formation_energy_eV_per_atom": -3.239, "energy_above_hull_meV_per_atom": 73, "cohesive_energy_eV_per_atom": 4.5, "band_gap_eV": 1.44, "gap_is_direct": true, "least_direct_gap_eV": 1.44, "density_g_per_cm3": 5.76, "volume_Å3_per_atom": 20.77, "magnetic_order": "ferromagnetic", "kind_of_order_is_decided_in_this_method": false, "net_moment_μB_per_formula_unit": 4.0, "formation_energy_with_spin_orbit_eV_per_atom": -3.23, "band_gap_with_spin_orbit_eV": 1.23, "dimensions_of_bonding": 3, "is_polar": false, "nearest_neighbours_Å": {"Pu–F": 2.16, "Tl–F": 2.79, "Rb–F": 2.85}, "neighbours": {"Rb": "6 F at 2.85 Å", "Tl": "6 F at 2.79 Å", "Pu": "6 F at 2.16 Å [PuF₆ octahedron, angles 84 to 95°]", "F": "1 Pu at 2.16 Å, 1 Tl at 2.79 Å and 1 Rb at 2.85 Å"}, "lowest_mixture_of_other_formulas": [{"formula": "Rb2PuF6", "space_group": "Cmcm", "share_of_atoms": 0.5, "formation_energy_eV_per_atom": -3.571, "structure_is_by_analogy": true}, {"formula": "Tl2PuF6", "space_group": "Cmcm", "share_of_atoms": 0.5, "formation_energy_eV_per_atom": -3.054, "structure_is_by_analogy": true}], "energy_above_that_mixture_meV_per_atom": 73}, "structure": {"cell": {"a": 6.941, "c": 8.96}, "sites": [["Rb", "2c", "1/3", "2/3", 0.25], ["Tl", "2b", 0, 0, 0], ["Pu", "2d", "2/3", "1/3", 0.25], ["F", "12i", 0.0718, 0.3995, 0.6226]], "relaxed_in": "r²SCAN", "before_relaxation": {"source": "a calculated one from the Alexandria database", "space_group": "P-31c", "cell": {"a": 6.95, "c": 9.512}, "sites": [["Rb", "2c", "1/3", "2/3", 0.25], ["Tl", "2b", 0, 0, 0], ["Pu", "2d", "2/3", "1/3", 0.25], ["F", "12i", 0.0743, 0.4021, 0.6271]]}}, "notes_on_the_results": {"notes": ["DFT reaches this structure both by itself and after a learned potential has taken the relaxation's first steps. No distortion of lower symmetry was looked for, except any that an order of spins or orbitals brings, so the crystal may be unstable against one.", "Through its 6 F, Tl shares corners with 6 Pu. Through its 6 F, Pu shares corners with 6 Tl. That count leaves out Rb.", "The magnetic order is undecided, since the lowest states are too close to rank with confidence.", "A distortion to a lower symmetry strains the crystal by up to 1.5% and shifts atoms by up to 0.04 Å, which is averaged out in the structure that is given.", "The band gap is direct, at M. Both edges of the gap belong to the majority spin. r²SCAN puts the filled 5f levels of plutonium too high and the empty ones too low, so the real gap may be much wider than r²SCAN's, as it was by 1.5 to 2 eV in our tests of three dioxides."]}, "run_times": {"relaxation_and_ground_state": ["The learned potential PET-OMat, first guess at the structure, which DFT may not use (18 atoms): 9 s on 4 vCPUs (Intel Xeon).", "r²SCAN single point, 4 runs (18 atoms, 24 k-points, spin-polarised): from 53 s to 70 s (both of those: light settings) on 4 vCPUs (Intel Xeon), summing to 4.2 min.", "r²SCAN single point, 8 runs (spin-polarised): from 18 s to 5.1 min (both of those: 36 atoms, 12 k-points, light settings) on 16 vCPUs, summing to 10 min.", "r²SCAN relaxation, 11 runs (spin-polarised): from 24 s (18 atoms, 3×3×3 k-mesh, 2 steps) to 10 min (36 atoms, 96 k-points, 2 steps) on 16 vCPUs, summing to 49 min.", "r²SCAN single point with band energies, 3 runs (18 atoms, spin-polarised): from 16 s (18 k-points, bands at 17 k-points) to 65 s (120 k-points, bands at 107 k-points) on 16 vCPUs (AMD EPYC), summing to 2.2 min.", "r²SCAN+SOC single point with band energies, 2 runs (18 atoms, 18 k-points): 4.2 min (bands at 17 k-points) and 9.8 min (with a search for the band edges over many further k-points) on 16 vCPUs (AMD EPYC).", "Together these used 20 vCPU-hours."]}}